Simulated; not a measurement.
{"formula": "PbCo(SeO3)2", "space_group": "Pna2_1", "property": "refractive index and optical absorption", "method": {"name": "r²SCAN+U by independent particles, moved to HSE06's gap, without excitons, local fields, phonons or spin–orbit coupling", "program": "dft", "known_error": "We have no test on magnets, and in our tests on 54 other crystals with direct gaps over 1.2 eV, it missed the refractive index measured below the gap by 3% on average."}, "notes": ["In a magnet one shift for all transitions is crude, and those within an ion's own shell, which colour many such crystals, are missing. If p, d or f levels of Pb form a band edge, spin–orbit coupling mixes them, which can brighten a weak or forbidden transition, though not one that parity forbids, and can shrink the spread between polarisations.", "Spin–orbit coupling, which is left out, narrows the band gap by an estimated 0.40 eV, and may move the onsets by as much.", "The onsets share the error of HSE06's gap. In our tests on 44 magnetic insulators of 3d metals, HSE06 missed the measured gap, mostly an edge of absorption, by 0.7 eV on average, and was usually too wide.", "Coordinates of k are in the reciprocal axes of the conventional cell.", "The remaining notes are on the crystal's structure and ground state.", "In our tests on oxides, the gap in r²SCAN with a U missed measured ones by 0.5 eV on average, and was about as often too wide as too narrow.", "With spin–orbit coupling a gap in r²SCAN+U is usually too narrow, so it needn't be nearer the real one than the gap without.", "r²SCAN+U can choose the wrong magnetic order, or give one to a crystal that really has none.", "With a U, an order of the d orbitals can distort a crystal far more than it really does."], "caution": "The crystal's structure or ground state is in some doubt; see the notes after the results.", "values": {"refractive_index_at_long_wavelengths": 2.06, "electronic_permittivity": 4.23, "refractive_index_at_589_nm": 2.11, "refractive_index_at_589_nm_by_polarisation": {"along a": 2.05, "along b": 2.11, "along c": 2.17}, "birefringence_at_long_wavelengths": 0.107, "birefringence_at_589_nm": 0.116, "abbe_number": 27, "onset_of_direct_absorption_at_1_per_μm_eV": 4.33, "onset_above_band_gap_eV": 0.3, "onset_of_direct_absorption_at_10_per_μm_eV": 5.01, "direct_absorption_at_589_nm_per_μm": 0, "efficiency_of_an_ideal_solar_cell_0.5_μm_thick_by_direct_absorption_percent": 0.0}, "structure": {"cell": {"a": 12.831, "b": 7.97, "c": 5.488}, "sites": [["Pb", "4a", 0.122, 0.0035, 0], ["Co", "4a", 0.0964, 0.6965, 0.4948], ["Se", "4a", 0.0728, 0.2957, 0.4953], ["Se", "4a", 0.2092, 0.4918, 0.9939], ["O", "4a", 0.0106, 0.193, 0.7334], ["O", "4a", 0.0118, 0.1949, 0.2535], ["O", "4a", 0.0128, 0.481, 0.4954], ["O", "4a", 0.1604, 0.9383, 0.4903], ["O", "4a", 0.2114, 0.6247, 0.2367], ["O", "4a", 0.2108, 0.625, 0.7502]], "relaxed_in": "r²SCAN+U (U = 2.3 eV on Co)", "starting_structure": "a measured one from the Crystallography Open Database"}, "ground_state": {"method": "r²SCAN+U", "program": "dft", "energy_above_hull_meV_per_atom": 0, "magnetic_order": "antiferromagnetic"}, "notes_on_the_results": {"notes": ["Every transition is moved up by 0.73 eV, which makes the least direct gap 4.06 eV, as in HSE06. The band gap in HSE06 is 4.03 eV, and without phonons nothing is absorbed between the two.", "The transition across r²SCAN+U's least direct gap, at a point near k = (0.17, 0, 0), is forbidden or nearly so: its Kane energy 2|p|²/m is under 0.01 eV. The first transition at that point whose mean Kane energy is 1 eV or more lies 1.38 eV higher.", "Some polarisation reaches 1 per μm at 4.24 eV, and at 4.35 eV all of them do, a spread of 0.11 eV. By axis, it is first reached at 4.24 eV along a, 4.28 eV along b and 4.35 eV along c.", "Up to 11 eV, the mean ε₂, smoothed by 0.1 eV, has a peak of 6.2 at 7.4 eV.", "The remaining notes are on the crystal's structure and ground state.", "The crystal's relaxation began in space group Pnma with 40 atoms in the primitive cell, and didn't keep that symmetry.", "The ground state's band edges weren't searched for again with spin–orbit coupling, so its gap with that may be too wide."]}, "run_times": {"this_property": ["HSE06 single point with band energies (40 atoms, 18 k-points, bands at 7 k-points, spin-polarised): 3.4 min on 32 vCPUs (AMD EPYC).", "r²SCAN+U single point with independent-particle optics (40 atoms, 105 k-points, 338 bands, k·p interpolation between the k-points, spin-polarised): 6.0 min on 16 vCPUs (AMD EPYC).", "r²SCAN+U single point with independent-particle optics (40 atoms, 105 k-points, 1 k-point for the optics, 83 empty bands, spin-polarised): 8.8 min on 16 vCPUs (AMD EPYC).", "Together these used 5.7 vCPU-hours."]}}